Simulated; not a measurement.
{"formula": "Rb3TlTh2S6", "space_group": "C2/m", "property": "effective masses", "method": {"name": "r²SCAN+rVV10 without spin–orbit coupling or phonons, as the bare bands' conductivity masses, averaged over each edge's carriers at 300 K", "program": "The DFT code and BoltzTraP2 26.3.1", "known_error": "We have no test on the bands of thorium, whose masses depend strongly on the functional."}, "notes": ["A carrier's mass is the harmonic mean over directions.", "The distance to the next band is the least at one k-point, among the states within 0.1 eV of the edge.", "In reality an actinide's 5f bands are much changed by spin–orbit coupling and by correlation, which are left out, so the figures for any edge that is made of them are only a rough guide.", "Coordinates of k are in the reciprocal axes of the conventional cell.", "The remaining notes are on the crystal's structure and ground state.", "The gap in r²SCAN+rVV10 is typically 20 to 30% too narrow, by our tests."], "values": {"electron_mass_mₑ": 0.98, "electron_masses_by_direction_mₑ": {"along b": 0.62, "along c": 0.7, "normal to the bc plane": 44}, "electron_density_of_states_mass_mₑ": 1.6, "effective_density_of_conduction_states_at_300_K_per_cm3": 5.2e+19, "conduction_bottom_at": "zone-boundary point k = (1, 0, 0)", "distance_to_the_next_conduction_band_eV": 0.33, "hole_mass_mₑ": 1.4, "hole_masses_by_direction_mₑ": {"at 7° from c": 0.89, "along b": 1.2, "at 7° from the normal to the bc plane": 8.2}, "hole_density_of_states_mass_mₑ": 1.6, "effective_density_of_valence_states_at_300_K_per_cm3": 5e+19, "valence_top_at": "zone-boundary point k = (0, 0, 0.5)", "distance_to_the_next_valence_band_eV": 0.62}, "structure": {"cell": {"a": 19.424, "b": 4.252, "c": 9.165, "beta": 104.87}, "sites": [["Rb", "2a", 0, 0, 0], ["Rb", "4i", 0.3491, 0, 0.6647], ["Tl", "2c", 0, 0, 0.5], ["Th", "4i", 0.3332, 0, 0.1702], ["S", "4i", 0.1753, 0, 0.6361], ["S", "4i", 0.1791, 0, 0.0488], ["S", "4i", 0.4728, 0, 0.2393]], "relaxed_in": "r²SCAN+rVV10", "starting_structure": "a calculated one from the Alexandria database"}, "ground_state": {"method": "r²SCAN+rVV10", "program": "dft", "energy_above_hull_meV_per_atom": 31, "magnetic_order": "none"}, "run_times": {"this_property": ["r²SCAN+rVV10 single point with band energies, 5 runs (12 atoms, 24 k-points): from 11 s (bands at 50 k-points) to 25 s (bands at 320 k-points) on 16 vCPUs, summing to 88 s.", "BoltzTraP2, band interpolation and Boltzmann transport (12 atoms, 3 bands, 466 irreducible k-points): 6 s on 4 vCPUs (Intel Xeon).", "Together these used 24 vCPU-minutes."]}}